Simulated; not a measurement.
{"formula": "BaMgAu2Ga2", "space_group": "P-3m1", "property": "Bader charges", "method": {"name": "r²SCAN, with Bader's analysis of the density", "program": "our DFT code", "known_error": "In our tests on over 100 crystals, our DFT code's and VASP's mean charges of an element differed by 0.01 e in the median, and by about 0.3 e at most, in perchlorates, where our DFT code's match a calculation with all the electrons."}, "notes": ["A Bader charge is not an oxidation state: in a salt it's usually smaller, and in an alloy it also counts how the atoms share the space.", "Our own script averages the atoms' charges, and gives any maximum of the density on a bond between two like atoms of a non-metal or metalloid to those atoms.", "Electrons between the atoms, as in an electride, count as an atom's unless the density has a maximum there.", "The values leave out spin–orbit coupling."], "values": {"mean_charges_e": {"Ba": 1.31, "Mg": 1.61, "Au": -1.46, "Ga": 0.0}, "mean_basin_volumes_Å3": {"Ba": 28.8, "Mg": 6.1, "Au": 30.7, "Ga": 20.5}}, "structure": {"cell": {"a": 4.493, "c": 7.857}, "sites": [["Ba", "1a", 0, 0, 0], ["Mg", "1b", 0, 0, 0.5], ["Au", "2d", "1/3", "2/3", 0.3282], ["Ga", "2d", "1/3", "2/3", 0.6898]], "relaxed_in": "r²SCAN", "starting_structure": "a calculated one from the Alexandria database"}, "ground_state": {"method": "r²SCAN", "program": "our DFT code", "energy_above_hull_meV_per_atom": 0, "magnetic_order": "none"}, "run_times": {"this_property": ["Our DFT code, r²SCAN single point with Bader charges (6 atoms, 847 k-points): 22 s on 4 vCPUs (AMD EPYC)."]}}